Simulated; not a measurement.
{"formula": "CdC12N2H10Br2", "space_group": "P-1", "property": "surface energy and band edges", "of": {"face": "(1 0 0)", "termination": "Br, with H at 0.94 Å beneath it as cut"}, "method": {"name": "r²SCAN+rVV10 on a slab, with HSE06 for the band edges that are marked so", "program": "dft", "known_error": "In our tests on ten faces, ionisation energies were on average 0.4 eV off in HSE06 and 0.8 in r²SCAN, and up to 1.1 and 1.7 too low (MgO), and seven faces' affinities 0.3 and 0.4 eV off on average, and up to 0.9 and 1.2; the surface energy is untested."}, "notes": ["The band edges are the crystal's own, and leave out the face's states in the gap.", "Layers, chains or molecules can stay where the learned potential left them, with forces under the limit, so the outer atoms' moves are unsure.", "The cut isn't flat, but goes round some atoms.", "The slab is bare and stoichiometric. A learned potential (PET-OMat) chose its cut and starting positions, from which r²SCAN+rVV10 relaxed it, with its middle held. A reconstruction may have been missed.", "The remaining notes are on the crystal's structure and ground state.", "The gap in r²SCAN+rVV10 is typically 20 to 30% too narrow, by our tests."], "values": {"surface_energy_J_per_m2": 0.23, "ionisation_energy_eV": 7.08, "electron_affinity_eV": 4.6, "ionisation_energy_hse06_eV": 7.47, "electron_affinity_hse06_eV": 4.28, "gap_at_face_eV": 2.22, "filled_surface_states_above_valence_top_eV": 0.27, "tensile_surface_stress_averaged_over_directions_N_per_m": 0.2, "outer_atoms_move_out_from_slab_middle_A": {"Br": 0.12}}, "structure": {"cell": {"a": 3.866, "b": 8.739, "c": 9.343, "alpha": 77.65, "beta": 86.9, "gamma": 82.24}, "sites": [["N", "2i", 0.0608, 0.8333, 0.8277], ["H", "2i", 0.1381, 0.3499, 0.0294], ["H", "2i", 0.1403, 0.5176, 0.2108], ["H", "2i", 0.176, 0.6258, 0.3904], ["H", "2i", 0.2823, 0.8492, 0.4724], ["H", "2i", 0.2613, 1.003, 0.6696], ["Cd", "1a", 0, 0, 0], ["C", "2i", 0.0447, 0.3107, 0.141], ["C", "2i", 0.0653, 0.5687, 0.4943], ["C", "2i", 0.0467, 0.4035, 0.2435], ["C", "2i", 0.068, 0.6528, 0.6122], ["C", "2i", 0.1862, 0.8012, 0.5819], ["C", "2i", 0.1757, 0.8869, 0.6908], ["Br", "2i", 0.5285, 0.8109, 0.1658]], "relaxed_in": "r²SCAN+rVV10", "starting_structure": "a measured one from the Crystallography Open Database", "slab": {"atoms": 135, "thickness_A": 19.1, "surface_cell": {"a": 8.74, "b": 9.34, "gamma": 77.7}}}, "ground_state": {"method": "r²SCAN+rVV10", "program": "dft", "energy_above_hull_meV_per_atom": 191, "magnetic_order": "none"}, "notes_on_the_results": {"notes": ["The cut breaks 2.5 Cd–Br (2.80 Å) bonds per nm², besides 5.0 H–Br (2.69 to 2.70 Å) contacts, for the two new faces together."]}, "run_times": {"this_property": ["The learned potential PET-OMat, first guess at the structure, which DFT may not use (27 atoms): 18 s on 4 vCPUs (Intel Xeon).", "The learned potential PET-OMat, screening and relaxations of candidate slabs, 4 runs: from 2.9 min (at most 128 atoms, 1 face) to 16 min (at most 200 atoms, 1 face) on 16 vCPUs, summing to 37 min.", "r²SCAN+rVV10 relaxation in a fixed cell, 6 runs (cell with vacuum): from 24 s (81 atoms, 4 k-points, 6 steps) to 70 s (135 atoms, 4 k-points, 10 steps) on 16 vCPUs, summing to 3.8 min.", "r²SCAN+rVV10 single point, 11 runs: from 6 s (27 atoms, 48 k-points) to 67 s (162 atoms, 6 k-points, cell with vacuum) on 16 vCPUs, summing to 4.9 min.", "r²SCAN+rVV10 single point with band energies, 5 runs: from 5 s (27 atoms, 36 k-points, bands at 1 k-point) to 2.0 min (135 atoms, 9 k-points, bands at 17 k-points, cell with vacuum) on 16 vCPUs, summing to 4.6 min.", "HSE06 single point with band energies (27 atoms, 36 k-points, bands at 1 k-point): 26 s on 16 vCPUs (AMD EPYC).", "HSE06 single point, 3 runs (4 k-points, cell with vacuum): from 57 s (54 atoms) to 2.5 min (108 atoms) on 16 vCPUs (Intel Xeon), summing to 5.1 min.", "r²SCAN+rVV10 single point (27 atoms, 60 k-points): 10 s on 16 vCPUs (AMD EPYC).", "Together these used 15 vCPU-hours.", "These runs were for 3 cuts of its faces together."]}}